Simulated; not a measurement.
{"formula": "Fe3Al2B2", "space_group": "P2/m", "property": "electric field gradients and quadrupole couplings", "method": {"name": "r²SCAN", "program": "dft", "known_error": "In our tests on 74 crystals, none a known magnet or with a U, 83 quadrupole couplings lay typically 10% from the measured ones, but small ones can be far off, and in four salts with nearly degenerate d orbitals Fe's Mössbauer splittings were mostly 1.6 to 3 times too large."}, "notes": ["The gradients are for atoms at rest. Vzz is the tensor's principal value of largest size. A coupling is the size of eQVzz/h, for the isotope's tabulated quadrupole moment Q (Stone, IAEA, INDC(NDS)-0833, 2021). A site's number counts its element's sites in the structure's order.", "The gradients are those of the magnetic state, whose order, uneven filling of the orbitals or slight distortion can give a site a gradient or an asymmetry that the structure's symmetry forbids. Where it makes a site's atoms differ, the largest is given. An NQR line leaves out the hyperfine field of that order, which would split it.", "The remaining notes are on the crystal's structure and ground state.", "r²SCAN puts the magnetic metals Cr, Fe and Co too low in energy beside many of their compounds, so one that has been made can seem unstable, most of all where that element is among its competing phases.", "r²SCAN can give a metal moments that are too large, or that the real one lacks, and can choose the wrong order."], "caution": "Some of these results are doubtful; see the notes after them.", "structure": {"cell": {"a": 5.744, "b": 2.799, "c": 8.689, "beta": 98.51}, "sites": [["Fe", "2m", 0.0362, 0, 0.2216], ["Fe", "2m", 0.2305, 0, 0.548], ["Fe", "2m", 0.4458, 0, 0.8447], ["Al", "2n", 0.234, 0.5, 0.0114], ["Al", "2n", 0.3989, 0.5, 0.341], ["B", "2n", 0.0289, 0.5, 0.4011], ["B", "2n", 0.228, 0.5, 0.7413]], "relaxed_in": "r²SCAN", "starting_structure": "a calculated one from the Open Quantum Materials Database"}, "values": {"sites": {"Fe1": {"Vzz_1e21_V_per_m2": 2.18, "asymmetry": 0.55}, "Fe2": {"Vzz_1e21_V_per_m2": -1.95, "asymmetry": 0.75}, "Fe3": {"Vzz_1e21_V_per_m2": 2.49, "asymmetry": 0.14}, "Al1": {"Vzz_1e21_V_per_m2": -0.57, "asymmetry": 0.07, "Vzz_axis": "at 53° to its shortest bond (to B)", "isotope": "27Al", "quadrupole_coupling_size_MHz": 2.02, "highest_NQR_line_MHz": 0.604}, "Al2": {"Vzz_1e21_V_per_m2": -1.11, "asymmetry": 0.85, "Vzz_axis": "at 32° to its shortest bond (to B)", "isotope": "27Al", "quadrupole_coupling_size_MHz": 3.95, "highest_NQR_line_MHz": 1.07}, "B1": {"Vzz_1e21_V_per_m2": -0.29, "asymmetry": 0.51, "isotope": "11B", "quadrupole_coupling_size_MHz": 0.286, "highest_NQR_line_MHz": 0.149}, "B2": {"Vzz_1e21_V_per_m2": 0.77, "asymmetry": 0.31, "isotope": "11B", "quadrupole_coupling_size_MHz": 0.756, "highest_NQR_line_MHz": 0.384}}}, "ground_state": {"method": "r²SCAN", "program": "dft", "energy_above_hull_meV_per_atom": 3, "magnetic_order": "antiferromagnetic"}, "notes_on_the_results": {"notes": ["By Löwdin's projections, Al1's p orbital along the axis of Vzz holds 0.80 electrons, and the two across it 0.77 each on average; Al2's p orbital along the axis of Vzz holds 0.74 electrons, and the two across it 0.77 each on average. These counts move charge from anions to cations, so they compare only between sites with like neighbours, and to about 0.03 electron. In our tests an imbalance of under 0.2 electron followed the gradient poorly.", "At Fe1, Fe2, Fe3, B1 and B2, a coarser mesh of k-points may change the gradient by up to a quarter, or by 0.04 × 10²¹ V/m² where it is small.", "Where the asymmetry is near 1, Vzz's sign and axis say little."]}, "run_times": {"this_property": ["r²SCAN single point with electric field gradients, 2 runs (28 atoms, spin-polarised): 37 s (192 k-points) and 98 s (378 k-points) on 16 vCPUs (AMD EPYC).", "r²SCAN single point (28 atoms, 336 k-points, spin-polarised): 1.7 min on 16 vCPUs (AMD EPYC).", "Together these used 63 vCPU-minutes."]}}